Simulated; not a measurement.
{"formula": "Pd4Pt5Al4", "space_group": "I4/m", "property": "relaxed structure and formation energy", "method": {"name": "r²SCAN", "program": "our DFT code", "known_error": "On alloys and other crystals with few anions or none in our tests, it missed measured formation enthalpies by 0.05 eV per atom and volumes by 1.5% on average. Its competing phases and elements may have used any of our builds. Put on one zero, their energies agreed within 0.13 meV per atom in nine of ten, but about one magnetic run in fifty ended in another state."}, "notes": ["A learned potential took the relaxation's first steps, and DFT finished it. No distortion of lower symmetry was looked for, except any that an order of spins or orbitals brings, so the crystal may be unstable against one.", "The values with spin–orbit coupling rest on a further run, with no atom moved. All the others leave it out. In our tests on six compounds, our DFT code and VASP differed by 0.01 eV per atom on average in the coupling's effect on the formation energy.", "The hull is built from a list of measured and predicted phases of these elements, in the same method. Most of those were relaxed by a learned potential and then loosely by DFT, which in a few left the potential's cell as it was.", "In our tests the cohesive energies of 22 transition metals missed by 0.4 eV per atom on average, and a compound carries its elements' errors in proportion.", "The states at the Fermi level are averaged over about 0.1 eV.", "A label such as Pt1 counts that element's sites, in the structure's order.", "The formation energy is relative to fcc Pd (ferromagnetic in r²SCAN, unlike the real metal; the moments lower that metal by about 10 meV per Pd atom), fcc Pt and fcc Al.", "Our list of phases has no other structure of this formula, so none was compared."], "structure": {"cell": {"a": 9.672, "c": 4.057}, "sites": [["Pd", "8h", 0.1016, 0.387, 0], ["Pt", "2a", 0, 0, 0], ["Pt", "8h", 0.3162, 0.5904, 0], ["Al", "8h", 0.1194, 0.7616, 0]], "relaxed_in": "r²SCAN", "before_relaxation": {"source": "a calculated one from the Alexandria database", "space_group": "I4/m", "cell": {"a": 9.762, "c": 4.083}, "sites": [["Pd", "8h", 0.1018, 0.387, 0], ["Pt", "2a", 0, 0, 0], ["Pt", "8h", 0.316, 0.5899, 0], ["Al", "8h", 0.1191, 0.7619, 0]]}}, "values": {"formation_energy_eV_per_atom": -0.81, "energy_above_hull_meV_per_atom": 32, "cohesive_energy_eV_per_atom": 5.36, "band_gap_eV": 0.0, "states_at_fermi_level_per_eV_per_atom": 0.35, "unenhanced_sommerfeld_coefficient_mJ_per_K2_per_mol_of_atoms": 0.82, "density_g_per_cm3": 13.2, "volume_Å3_per_atom": 14.6, "magnetic_order": "none", "formation_energy_with_spin_orbit_eV_per_atom": -0.786, "band_gap_with_spin_orbit_eV": 0.0, "states_at_fermi_level_with_spin_orbit_per_eV_per_atom": 0.34, "dimensions_of_bonding": 3, "is_polar": false, "nearest_neighbours_Å": {"Pt–Al": 2.52, "Pd–Al": 2.55}, "neighbours": {"Pd": "4 Al (2 at 2.55, 1 at 2.58 and 1 at 2.91 Å), 4 Pt (2 at 2.83, 1 at 2.86 and 1 at 3.06 Å) and 5 Pd (4 at 2.90 and 1 at 2.94 Å)", "Pt1": "4 Al at 2.58 Å and 8 Pt at 2.84 Å [cuboctahedron]", "Pt2": "5 Al (1 at 2.52, 2 at 2.56 and 2 at 2.92 Å), 4 Pt (2 at 2.80 and 2 at 2.84 Å) and 4 Pd (2 at 2.83, 1 at 2.86 and 1 at 3.06 Å)", "Al": "6 Pt (4 at 2.52 to 2.58 and 2 at 2.92 Å) and 4 Pd (2 at 2.55, 1 at 2.58 and 1 at 2.91 Å)"}, "shortest_distances_of_other_pairs_Å": {"Al–Al": 3.25}, "lowest_mixture_of_other_formulas": [{"formula": "PdPtAl", "space_group": "Pnma", "share_of_atoms": 0.758, "formation_energy_eV_per_atom": -0.899, "structure_is_from": "our own calculations"}, {"formula": "Pt3Al", "space_group": "P4/mbm", "share_of_atoms": 0.176, "formation_energy_eV_per_atom": -0.736, "structure_is_from": "the Materials Project"}, {"formula": "Pd5Al", "space_group": "Pnma", "share_of_atoms": 0.066, "formation_energy_eV_per_atom": -0.463, "structure_is_from": "the Materials Project"}], "energy_above_that_mixture_meV_per_atom": 32}, "notes_on_the_results": {"notes": ["The relaxed crystal is itself among the listed phases, one from Alexandria.", "No lower state came from starting with parallel spins."]}, "run_times": {"relaxation_and_ground_state": ["The learned potential PET-MAD, first guess at the structure, which DFT may not use (13 atoms): 15 s on 4 vCPUs (AMD EPYC).", "Our DFT code, r²SCAN single point, 4 runs (13 atoms): from 13 s (160 k-points, light settings) to 23 s (160 k-points, spin-polarised, light settings) on 4 vCPUs, summing to 66 s.", "Our DFT code, r²SCAN single point (13 atoms, 648 k-points): 11 s on 16 vCPUs (AMD EPYC).", "Our DFT code, r²SCAN relaxation (13 atoms, 192 k-points, 6 steps): 9 s on 16 vCPUs (AMD EPYC).", "Our DFT code, r²SCAN single point with band energies (13 atoms, 320 k-points, bands at 166 k-points): 10 s on 16 vCPUs (AMD EPYC).", "Our DFT code, r²SCAN single point with density of states (13 atoms, 162 k-points, 1,296-point k-mesh for the density of states): 15 s on 16 vCPUs (AMD EPYC).", "Our DFT code, r²SCAN+SOC single point with density of states (13 atoms, 162 k-points, 1,296-point k-mesh for the density of states): 28 s on 16 vCPUs (AMD EPYC).", "Together these used 25 vCPU-minutes."]}}